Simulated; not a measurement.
{"defect": "In in place of Al", "place": "1.4 Å into the amorphous Al₂O₃ from interface 1, amorphous InGa₃Zn₂O₈ under amorphous Al₂O₃", "stack": "amorphous Al₂O₃ on amorphous InGa₃Zn₂O₈", "series": ["In on the Al site of amorphous Al₂O₃ in a stack of amorphous Al₂O₃ on amorphous InGa₃Zn₂O₈, by its depth at interface 1, amorphous InGa₃Zn₂O₈ under amorphous Al₂O₃"], "model": "The clean cell has 270 atoms and is 11.0 × 11.0 Å in the plane. It repeats 14 Å of amorphous InGa₃Zn₂O₈ and 11 Å of amorphous Al₂O₃, with no vacuum. The periodic stack has 14 Å of amorphous InGa₃Zn₂O₈ and 11 Å of amorphous Al₂O₃, with two abrupt interfaces and no hydrogen. Both glasses were melted and quenched together, with walls to keep their cations from mixing, on the learned potential NEP89, and then annealed on the learned potential PET-MAD, while a restraint kept the layers from polarising along the normal. This one was chosen from 8 that r²SCAN relaxed, by their energies, gaps, built-in fields and odd coordinations. It was quenched as InGaZnO₄, and Ga then replaced half of the In, evenly in depth and on the sites with fewer neighbours. r²SCAN aged it by keeping whichever of 1022 local disturbances lowered it, and relaxed its atoms and its period at a fixed area. The glass rearranged on that replacement, with atoms moving by up to 2.2 Å, so a site may have other neighbours than in the InGaZnO₄ stack. It is one model of many possible local structures.", "method": "Plane-wave PAW DFT in our DFT code, with waves that fade out about a cutoff of 510 eV and end at 561, the one k-point (¼, ¼, ¼) and 0.01 eV of Gaussian smearing. The meta-GGA r²SCAN and the screened hybrid HSE06 each relaxed all the atoms, at a fixed lattice. The learned potential PET-MAD, which knows no charge, relaxed 44 starts near this site and proposed 10 forms. Rough neutral single points, and then the relaxed states' orbitals, suggested which charges could be stable with the Fermi level between about 0.0 and 4.5 eV on HSE06's scale below. No charge past ±4 was tried, nor past ±2 in a cell that differs from the clean one only by an O atom or an added H. r²SCAN relaxed the likeliest forms, and some that were built by rule, with the charge 0 or −1. In each charge that it held, it also relaxed any new form among the lowest two that another learned potential found from those forms and 32 or more distortions. That search had two rounds, whose starts and forms are counted together, repeats included. The second had more and other distortions, and handed up to twice as many forms to r²SCAN. HSE06 relaxed the lowest of them and further starts, with the charge 0 or −1. Each charge's lowest state was then solved again, in every functional, with a free spin and a search for lower electronic states. A charge counts only if it stays at the defect. Its periodic images are removed by this study's own solution of Komsa and Pasquarello's model, with a Gaussian charge and a fitted dipole between layers of calculated permittivity, lined up at the far atoms. As a check, HSE06 relaxed each state again in a cell of twice the area, without that search. A layer's band edges are calculated apart, in the same functional on a k-mesh, and lined up by the potential at its inner atoms. They are the bulk material's, and lack a thin layer's confinement, though a monolayer's are those of the lone sheet. A crystal's have r²SCAN's shift from spin–orbit coupling, which nothing else has, and a glass's lie in the tails of its bands. No energy has vibrations or temperature.", "known_errors": "Against 10 measured levels of dangling bonds at Si and SiC under SiO₂, HSE06 was 0.58 eV off on average (28% of the gap). That failed our check, as it did no better between like cases than predicting no change. On Si its +1/0 levels were on average 0.31 eV too low (28%), and its 0/−1 levels 0.13 eV too high (12%). On SiC those of a C adatom over a second-layer C, which may not be the measured centre, were 2.01 eV too high (62%). Against 46 measured levels of main-group defects in bulk crystals, placed in the middle of such stacks' channels, HSE06 gave a value for 43, and was 0.13 eV off on average (7% of the gap). That missed our marks, but beat predicting no change between like cases. Against 24 measured levels of transition metals placed likewise, HSE06 was 0.18 eV off on average (13% of the gap). That passed our check. Against 9 measured levels in insulators, which are less surely assigned, HSE06 gave a value for 7, and was 0.54 eV off on average (8% of the insulator's calculated gap), mostly too low. That missed our marks, but beat predicting no change between like cases. Against 36 measured valence offsets at insulators, HSE06 was 0.73 eV off on average (36% of their size), mostly too low. That missed our marks, but beat predicting no change between like cases. HSE06's isotropic hyperfine couplings were a median of 22% from 9 measured ones. That missed our marks, but beat predicting no change between like cases. A 4×4 k-mesh moved r²SCAN's formation energies of seven defects by up to 0.03 eV (about 1%) in a stack on Si that is 12 Å wide, and a Si vacancy's by 0.18 eV (about 5%) in one of 11 Å. The search for forms had one round unless the method says two, and it can miss a lower one, above all in a glass. After one round, a harder search put some charge over 0.1 eV lower in r²SCAN in 18 of 70 random defects, by 0.55 eV on average (19% of those formation energies) and up to 1.3. After two, a third round did so in 8 of 50 others, by 0.47 eV on average (23% of those formation energies) and up to 1.0. A state with fewer than two unpaired electrons had our DFT code's light search for lower electronic states, and its standard one lowered none of 180 such states. In 139 defects, VASP's r²SCAN levels on the same structures differed by 0.02 eV on average (0.8% of the first layer's HSE06 gap).", "notes": ["None of the other charges that were tried gave HSE06 a deep level in that range. This cell can't show a shallow level.", "The defect may have further levels in its own layer's wider gap, since a charge whose orbital lies in the bands of amorphous InGa₃Zn₂O₈ can't be kept on it here.", "In HSE06 the valence band of amorphous Al₂O₃ reaches into the gap of amorphous InGa₃Zn₂O₈, to 0.29 eV, so a level or a Fermi level under that lies in that band."], "conventions": "Edges, levels and orbitals count from each functional's own valence edge of amorphous InGa₃Zn₂O₈, where that layer comes nearest to the defect. A formation energy has the Fermi level there, and exchanges atoms with tetragonal In and fcc Al. A solid element has its r²SCAN structure, a dense k-mesh, and no spin unless it's Cr, Mn, Fe, Co or Ni. A hybrid's energy for a metal is a doubtful zero, as the program often warned there of an unstable state, and its search lowered Co and Ni by 0.1 to 0.3 eV an atom. Atoms keep their numbers in the clean stack. The near atoms' places count from the defect's centre, with z across the layers. Each is at its periodic image nearest that, so a bond may cross the cell's edge. An IAO charge is an atom's charge in our DFT code's intrinsic atomic orbitals.", "the_site_in_the_clean_stack_in_HSE06": {"atoms": [{"atom": "Al182", "bonds_angstrom": ["O 1.794", "O 1.794", "O 1.818", "O 1.828"], "bond_angles_degrees": [82.0, 95.1, 110.1, 112.1, 126.5, 135.4], "iao_charge": 1.37}]}, "band_edges_eV": {"HSE06": {"amorphous InGa₃Zn₂O₈": {"valence": 0.0, "conduction": 2.86}, "amorphous Al₂O₃": {"valence": 0.29, "conduction": 5.72}}, "HISS": {"amorphous InGa₃Zn₂O₈": {"valence": 0.0, "conduction": 3.81}, "amorphous Al₂O₃": {"valence": 0.22, "conduction": 6.73}}, "TASK": {"amorphous InGa₃Zn₂O₈": {"valence": 0.0, "conduction": 2.71}, "amorphous Al₂O₃": {"valence": 0.18, "conduction": 6.29}}, "r²SCAN": {"amorphous InGa₃Zn₂O₈": {"valence": 0.0, "conduction": 1.71}, "amorphous Al₂O₃": {"valence": 0.22, "conduction": 4.6}}}, "lowest held charges as the Fermi level rises through the gap of amorphous InGa₃Zn₂O₈": {"HSE06": ["0"], "HISS": ["0"], "TASK": ["0"], "r²SCAN": ["0"]}, "charge_states": [{"charge": "0", "formation_energy_eV": {"HSE06": 3.8, "HISS": 3.87, "r²SCAN": 3.61}, "in_HSE06": {"net_spin_moment_mu_B": 0, "atoms": [{"atom": "In271", "bonds_angstrom": {"O113": 2.007, "O62": 2.034, "O210": 2.094, "O115": 2.166, "O134": 2.485}, "iao_charge": 1.33}], "new_bonds_angstrom": {"O62–In271": 2.03, "O113–In271": 2.01, "O115–In271": 2.17, "O134–In271": 2.49, "O210–In271": 2.09}, "largest_move_of_a_host_atom_angstrom": {"within 5 Å": 0.33, "beyond": 0.14}, "included_correction_for_periodic_images_eV": 0.0, "near_atoms_angstrom": {"In271": [0.0, 0.0, 0.0], "O113": [1.67, 1.11, -0.06], "O62": [-1.63, -0.99, -0.69], "O210": [0.14, -1.32, 1.62], "O115": [-0.57, 1.98, 0.68], "O134": [0.61, -2.28, -0.77], "O84": [-0.34, 1.31, -2.26], "O98": [-2.14, -0.04, 1.8], "Al146": [1.1, 2.71, 0.55], "Al192": [-3.06, -0.64, 0.32], "Al157": [-2.19, 1.8, 1.38], "Al179": [-1.17, -2.45, -1.6], "Al171": [0.92, -2.89, 1.02], "Al154": [-1.52, -2.03, 2.01], "Al169": [2.95, 0.73, -1.14], "O260": [-3.09, 1.19, -0.27], "Ga14": [-2.14, 1.82, -1.81]}}, "change of HSE06's formation energy in a cell of twice the area, eV": -0.03}], "to_add_to_HSE06's_formation_energies_eV": {"with Al from amorphous Al₂O₃ that is in equilibrium with the element O": -7.49}, "charges_tried_and_not_held": {"HSE06": {"−1": "an electron lay in the stack's own empty states, wholly or in part"}, "r²SCAN": {"−1": "an electron lay in the stack's own empty states, wholly or in part"}}, "agreement_of_the_functionals": {"formation_energies_of_one_sign": "1 of 1"}, "run_times": ["r²SCAN relaxation in our DFT code, 7 runs (270 atoms): 85 to 528 s each on 16 vCPUs (AMD EPYC, Intel Xeon).", "search of the defect's forms with the learned potential PET-MAD, 2 runs (270 atoms): 245 to 350 s each on 16 vCPUs (AMD EPYC).", "r²SCAN single point with a search for lower states in our DFT code, 2 runs (270 atoms): 137 to 318 s each on 16 vCPUs (AMD EPYC, Intel Xeon).", "r²SCAN rough single points on the proposed forms in our DFT code, 2 runs (270 atoms): 29 to 429 s each on 16 vCPUs (AMD EPYC, Intel Xeon).", "relaxations with a learned potential, and not DFT, 2 runs (270 atoms): 9 to 11 s each on one shared H100.", "HSE06 relaxation in our DFT code, 2 runs (270 to 540 atoms): 25 to 29 s each on one H200.", "HSE06 single point with a search for lower states in our DFT code, 2 runs (270 atoms): 588 to 1,090 s each on 32 vCPUs (AMD EPYC, AMD EPYC 9755).", "HSE06 relaxation in our DFT code (270 atoms): 365 s on 16 vCPUs (AMD EPYC).", "HSE06 relaxation in our DFT code (270 atoms): 911 s on 32 vCPUs (Intel Xeon).", "HISS single point with a search for lower states in our DFT code, 2 runs (270 atoms): 559 to 1,013 s each on 32 vCPUs (AMD EPYC, Intel Xeon).", "TASK single point with a search for lower states in our DFT code, 2 runs (270 atoms): 145 to 239 s each on 16 vCPUs (AMD EPYC, Intel Xeon 6975P-C).", "HSE06 relaxation in our DFT code (540 atoms): 50 s on one H100."]}